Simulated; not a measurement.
{"material": "amorphous SiO₂/largely crystalline HfO₂ with an oxide layer of Mg", "family": "dipole layers between amorphous silica and largely crystalline hafnia", "design": {"dopant": "Mg", "codopant": null, "share": 50}, "added_cations_1e14_per_cm2": {"Mg": 7.26}, "method": "Learned potentials made this structure. NEP89 quenched the two films, and PET-MAD relaxed them, and then, with every mass set to 25 u, melted the middle of the stack at 5000 K, held it at 3200 K for 4.5 ps, cooled it to 1400 K in 9 ps and then to 100 K, and relaxed it. r²SCAN at 500 eV (PAW, Γ point, dipole correction) then relaxed it for up to 12 steps, towards 0.12 eV/Å. Atoms tagged 0 stayed where the potentials put them, and those tagged 2 moved as one body. A threshold shift is the vacuum step of a blank, which is the same stack with a layer of HfO₂, less this stack's.", "check_against_measurements": "This method missed its check: for six elements, differences between mean shifts were 0.32 V off, where 0.25 was allowed and predicting no change gives 0.44. That supports a large change's direction, and not its size. The other quantities are unchecked.", "limits": "There is no silicon channel, gate metal or fixed charge, and the layer was put at the interface by hand. The potentials have no explicit long-range electrostatics. PET-MAD's energies favour large dipoles more than r²SCAN's do, so it probably exaggerates differences between layers. The slab's free faces can set its gap.", "note": "This is one small glass. Its step scatters by about 0.8 V from glass to glass, so only the mean of many is a prediction. A state's shares are as the DFT code divides it among the atoms, and another division would give other shares.", "caution": "Some of these results are doubtful; see the notes after them.", "zero_of_the_shifts": "The blank only adds HfO₂ to HfO₂, which should shift nothing, yet its vacuum step lies 0.26 ± 0.05 V from that of the stack with no layer, for an unknown cause. So the zero of these shifts is unsure by about that much, and those from the blank were mostly more negative than the measured ones.", "threshold_shift_of_all_cells_V": {"mean": -0.404, "standard_error": 0.085, "cells": 128, "mean_from_the_stack_with_no_layer": -0.139}, "r2SCAN": {"vacuum_step_hafnia_less_silica_eV": -0.524, "slab_gap_eV": 3.779, "highest_filled_state_shares": {"O": 0.95, "Si": 0.0, "Hf": 0.04, "Mg": 0.01}, "lowest_empty_state_shares": {"O": 0.38, "Si": 0.05, "Hf": 0.54, "Mg": 0.02}, "threshold_shift_V": -0.474, "largest_force_left_eV_per_angstrom": 0.117, "dopants": {"Mg": {"effective_coordination_number": 4.06, "oxygen_bond_angstrom": 2.004, "share_of_its_oxygens_on_Si": 0.7, "share_of_its_oxygens_on_Hf": 0.59}}, "Si_O_Si_bridges": 39, "oxygens_on_one_Si": 18, "O_O_bonds": 0}, "structure_from_the_learned_potentials": {"cell_angstrom": [10.5, 10.5, 28.0], "elements": "O O Si Si Si Si O Si O O O Si O O O O O O O O Si Si Si Si O O O O O O O Si O O O O O O Si O Si O O O Si Si Si Si O O Si Si Si O O O Si O O O O O O Si Si Si O O O O O O Hf O O O Hf O Hf O O Hf Hf O Hf O O O O Hf O Hf Hf O O O O O O O O O O O O O O O O Hf O O Hf Hf O Hf O O O O Hf Hf Hf O Hf Hf Hf Hf O O O O O O Hf O O O O Hf Hf O O Hf Mg Mg O Mg Mg Mg O O O Mg Mg O O Mg O O", "tags": "0100001111100111010100100100001000100110110110111110111110110001001100001121112222212221222111221122212121111112122221121212122112112221121121211111111111111111", "positions_angstrom": [[1.488, 1.186, 6.902], [4.053, 1.516, 9.952], [5.208, 3.607, 6.246], [2.001, 6.512, 8.467], [0.108, 1.765, 7.597], [2.524, 10.424, 6.676], [9.055, 3.276, 11.263], [9.62, 2.315, 12.439], [5.518, 2.05, 11.894], [1.671, 9.909, 10.488], [6.045, 5.69, 15.129], [10.142, 4.735, 7.897], [2.964, 9.984, 8.195], [7.614, 8.223, 10.76], [4.254, 9.401, 10.115], [8.329, 1.94, 13.289], [0.076, 7.246, 5.103], [6.491, 7.058, 12.917], [6.92, 10.474, 6.115], [3.17, 0.782, 12.542], [5.449, 0.636, 6.449], [6.545, 5.991, 6.388], [3.932, 1.855, 11.625], [3.738, 6.014, 6.111], [5.057, 3.62, 7.863], [6.86, 3.723, 9.727], [7.717, 6.801, 5.632], [5.443, 2.107, 5.77], [2.614, 6.814, 5.279], [1.752, 9.341, 5.745], [2.337, 7.315, 9.845], [5.653, 4.68, 8.926], [9.348, 0.839, 7.088], [1.266, 7.563, 7.471], [7.231, 0.317, 10.616], [9.539, 5.99, 7.076], [3.376, 6.123, 7.696], [3.098, 8.328, 12.181], [8.257, 4.352, 10.4], [9.103, 8.836, 6.218], [2.811, 8.706, 10.688], [0.313, 1.462, 9.193], [10.342, 3.314, 7.116], [0.057, 1.162, 11.769], [5.298, 6.536, 13.931], [9.23, 7.217, 6.032], [0.169, 4.149, 14.668], [4.898, 1.407, 15.302], [4.712, 5.161, 10.077], [9.147, 4.589, 9.116], [0.343, 0.315, 10.396], [4.172, 0.146, 9.074], [10.061, 7.107, 14.147], [3.753, 3.366, 17.312], [7.927, 5.666, 11.243], [9.175, 7.484, 12.783], [7.823, 7.133, 11.943], [7.96, 9.428, 8.312], [0.302, 3.072, 13.368], [9.641, 9.772, 10.201], [6.523, 4.466, 5.82], [3.907, 4.44, 5.683], [3.986, 0.092, 5.929], [8.056, 9.582, 9.96], [1.427, 7.761, 5.854], [8.323, 10.082, 6.886], [4.309, 5.28, 13.509], [1.122, 7.397, 14.356], [5.176, 6.732, 5.921], [1.083, 5.178, 8.507], [6.45, 5.825, 8.039], [5.37, 0.556, 8.068], [7.539, 1.616, 18.786], [9.198, 7.725, 15.374], [7.498, 4.239, 21.075], [9.2, 8.051, 18.444], [5.723, 9.431, 17.648], [9.257, 5.585, 19.302], [7.499, 8.02, 22.454], [0.503, 6.773, 20.872], [3.998, 4.245, 21.084], [5.749, 5.356, 21.358], [3.996, 8.023, 22.46], [7.831, 5.486, 17.273], [5.749, 0.111, 21.366], [0.498, 4.244, 21.084], [9.248, 1.474, 22.847], [0.882, 3.061, 17.887], [2.247, 1.479, 22.854], [3.998, 2.775, 22.478], [5.748, 1.476, 22.844], [0.31, 6.956, 18.688], [7.496, 6.854, 18.715], [5.39, 0.283, 14.252], [2.248, 9.171, 22.891], [2.248, 3.923, 22.897], [4.632, 0.759, 16.823], [2.306, 0.612, 18.998], [9.245, 3.919, 22.896], [0.501, 9.498, 21.074], [3.991, 1.526, 20.891], [5.79, 8.097, 19.146], [2.247, 6.729, 22.838], [0.197, 0.082, 17.208], [7.497, 1.521, 20.889], [0.28, 5.577, 17.218], [4.416, 7.765, 14.48], [3.597, 5.859, 16.616], [7.042, 8.058, 16.921], [4.58, 4.185, 15.503], [7.431, 0.032, 17.47], [3.986, 6.774, 20.874], [9.002, 9.524, 16.626], [0.5, 8.021, 22.459], [5.75, 9.167, 22.886], [2.248, 0.117, 21.372], [7.498, 9.494, 21.068], [2.325, 5.708, 19.089], [9.669, 3.429, 15.673], [3.996, 9.498, 21.074], [2.637, 7.72, 15.662], [0.498, 2.774, 22.479], [4.279, 1.83, 18.702], [9.249, 6.724, 22.826], [0.301, 1.359, 18.796], [9.248, 5.355, 21.358], [2.248, 5.361, 21.363], [4.194, 6.784, 18.716], [5.577, 0.267, 19.227], [5.751, 3.921, 22.897], [7.911, 2.653, 17.15], [5.705, 5.616, 19.139], [5.746, 6.727, 22.825], [0.5, 1.526, 20.892], [7.498, 2.772, 22.475], [9.242, 2.789, 19.215], [9.181, 0.282, 19.346], [9.247, 9.164, 22.884], [5.873, 2.783, 19.019], [9.239, 4.083, 17.672], [9.25, 0.111, 21.367], [1.465, 8.005, 17.406], [7.496, 6.768, 20.87], [2.035, 4.534, 17.317], [6.226, 1.863, 10.068], [3.708, 9.61, 13.576], [9.907, 5.468, 14.128], [3.759, 4.971, 11.672], [8.203, 2.016, 15.337], [2.207, 2.31, 13.476], [1.7, 4.273, 15.21], [5.97, 2.68, 15.378], [3.953, 8.398, 17.404], [7.629, 6.607, 15.761], [2.102, 9.948, 17.272], [3.642, 2.383, 14.816], [8.617, 0.103, 15.146], [6.75, 0.856, 12.845], [2.649, 9.624, 15.343], [3.051, 3.2, 11.861]]}, "structure_after_r2SCAN": {"cell_angstrom": [10.5, 10.5, 28.0], "elements": "O O Si Si Si Si O Si O O O Si O O O O O O O O Si Si Si Si O O O O O O O Si O O O O O O Si O Si O O O Si Si Si Si O O Si Si Si O O O Si O O O O O O Si Si Si O O O O O O Hf O O O Hf O Hf O O Hf Hf O Hf O O O O Hf O Hf Hf O O O O O O O O O O O O O O O O Hf O O Hf Hf O Hf O O O O Hf Hf Hf O Hf Hf Hf Hf O O O O O O Hf O O O O Hf Hf O O Hf Mg Mg O Mg Mg Mg O O O Mg Mg O O Mg O O", "tags": "0100001111100111010100100100001000100110110110111110111110110001001100001121112222212221222111221122212121111112122221121212122112112221121121211111111111111111", "positions_angstrom": [[1.488, 1.186, 6.902], [4.109, 1.492, 9.978], [5.208, 3.607, 6.246], [2.001, 6.512, 8.467], [0.108, 1.765, 7.597], [2.524, 10.424, 6.676], [9.004, 3.057, 11.011], [9.576, 2.239, 12.287], [5.553, 1.852, 11.992], [1.71, 9.877, 10.458], [6.086, 5.605, 15.033], [10.142, 4.735, 7.897], [2.964, 9.984, 8.195], [7.654, 8.07, 10.638], [4.274, 9.372, 10.082], [8.306, 1.989, 13.184], [0.076, 7.246, 5.103], [6.619, 7.03, 12.918], [6.92, 10.474, 6.115], [3.079, 0.776, 12.501], [5.449, 0.636, 6.449], [6.545, 5.991, 6.388], [3.968, 1.803, 11.654], [3.738, 6.014, 6.111], [5.057, 3.62, 7.863], [6.82, 3.678, 9.707], [7.717, 6.801, 5.632], [5.443, 2.107, 5.77], [2.614, 6.814, 5.279], [1.752, 9.341, 5.745], [2.341, 7.294, 9.837], [5.653, 4.68, 8.926], [9.348, 0.839, 7.088], [1.266, 7.563, 7.471], [7.336, 0.19, 10.682], [9.539, 5.99, 7.076], [3.376, 6.123, 7.696], [3.129, 8.256, 12.133], [8.234, 4.273, 10.34], [9.103, 8.836, 6.218], [2.842, 8.678, 10.655], [0.313, 1.411, 9.181], [10.342, 3.314, 7.116], [-0.012, 1.02, 11.729], [5.354, 6.48, 13.849], [9.23, 7.217, 6.032], [0.08, 4.067, 14.468], [4.854, 1.314, 15.138], [4.732, 5.218, 10.06], [9.107, 4.634, 9.081], [0.352, 0.226, 10.352], [4.172, 0.146, 9.074], [10.127, 7.029, 13.954], [3.718, 3.28, 17.133], [7.933, 5.515, 11.286], [9.303, 7.41, 12.568], [7.886, 7.039, 11.858], [7.96, 9.428, 8.312], [0.243, 3.103, 13.105], [9.713, 9.623, 10.111], [6.523, 4.466, 5.82], [3.907, 4.44, 5.683], [3.986, 0.092, 5.929], [8.111, 9.481, 9.946], [1.427, 7.761, 5.854], [8.323, 10.082, 6.886], [4.365, 5.238, 13.408], [1.196, 7.195, 14.142], [5.176, 6.732, 5.921], [1.083, 5.178, 8.507], [6.45, 5.825, 8.039], [5.37, 0.556, 8.068], [7.46, 1.552, 18.557], [9.272, 7.738, 15.13], [7.437, 4.107, 20.817], [9.18, 7.973, 18.139], [5.672, 9.338, 17.375], [9.223, 5.499, 19.052], [7.438, 7.888, 22.196], [0.443, 6.641, 20.615], [3.938, 4.113, 20.827], [5.688, 5.223, 21.1], [3.936, 7.891, 22.202], [7.854, 5.451, 17.018], [5.688, -0.021, 21.109], [0.438, 4.112, 20.826], [9.188, 1.342, 22.589], [0.827, 2.974, 17.656], [2.187, 1.347, 22.596], [3.938, 2.643, 22.22], [5.688, 1.344, 22.586], [0.28, 6.872, 18.432], [7.491, 6.787, 18.459], [5.291, 0.12, 14.165], [2.188, 9.039, 22.633], [2.188, 3.791, 22.64], [4.541, 0.672, 16.638], [2.191, 0.493, 18.721], [9.184, 3.787, 22.638], [0.441, 9.366, 20.816], [3.93, 1.394, 20.633], [5.794, 7.99, 18.856], [2.186, 6.596, 22.58], [0.014, 0.082, 16.838], [7.436, 1.389, 20.631], [0.257, 5.503, 16.953], [4.477, 7.706, 14.383], [3.559, 5.733, 16.382], [7.069, 8.042, 16.609], [4.654, 4.107, 15.381], [7.342, 0.03, 17.183], [3.926, 6.642, 20.616], [8.832, 9.49, 16.273], [0.44, 7.889, 22.201], [5.69, 9.035, 22.628], [2.188, -0.015, 21.114], [7.438, 9.362, 20.81], [2.275, 5.592, 18.836], [9.624, 3.296, 15.47], [3.936, 9.366, 20.817], [2.675, 7.63, 15.48], [0.438, 2.642, 22.221], [4.199, 1.71, 18.49], [9.189, 6.592, 22.568], [0.207, 1.263, 18.543], [9.188, 5.223, 21.1], [2.187, 5.229, 21.105], [4.169, 6.665, 18.479], [5.511, 0.139, 18.977], [5.691, 3.789, 22.639], [7.813, 2.672, 16.972], [5.672, 5.504, 18.865], [5.686, 6.595, 22.567], [0.44, 1.394, 20.634], [7.438, 2.64, 22.217], [9.196, 2.692, 18.998], [9.113, 0.172, 19.083], [9.186, 9.032, 22.626], [5.784, 2.667, 18.826], [9.216, 4.007, 17.465], [9.189, -0.021, 21.11], [1.464, 7.94, 17.212], [7.436, 6.636, 20.613], [1.992, 4.426, 17.08], [6.34, 1.779, 10.234], [3.653, 9.601, 13.458], [9.795, 5.419, 14.044], [3.736, 4.977, 11.608], [8.077, 1.986, 15.179], [2.174, 2.417, 13.412], [1.628, 4.117, 14.956], [5.986, 2.526, 15.201], [3.969, 8.243, 17.144], [7.727, 6.549, 15.492], [1.902, 9.903, 16.973], [3.664, 2.361, 14.666], [8.2, -0.036, 14.73], [6.896, 0.587, 13.002], [2.567, 9.527, 15.148], [3.132, 3.187, 11.815]]}, "notes_on_the_results": {"known_limit": "The melt's height was fixed by an assumed volume for each oxide, mostly near its crystal's, so the added thickness largely repeats that input, and says little about which volumes suit a glass. Also, the blank's own HfO₂ opens about two Si–O–Si bridges a cell, and leaves about four more oxygens on one Si, so a gain in bridges against the blank needn't mean that a layer makes any. "}, "run_times": ["melt and quench of 2 cells with the learned potential PET-MAD, 64 runs (160 atoms): 1,959 to 4,689 s each on 4 vCPUs (AMD EPYC, Intel Xeon).", "r²SCAN relaxation, 128 runs (160 atoms): 95 to 532 s each on 16 vCPUs (AMD EPYC, Intel Xeon).", "HSE06 single point, 4 runs (160 atoms): 400 to 609 s each on 16 vCPUs (AMD EPYC, Intel Xeon)."]}